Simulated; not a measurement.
{"formula": "Y3Fe5O12", "space_group": "Ia-3d", "property": "relaxed structure and ground state", "method": {"name": "BLYP", "program": "dft", "in_general": "The crystal is relaxed with density functional theory in a plane-wave PAW code, using BLYP, a GGA functional, with spin. DFT starts from a learned potential's guess (PET-MAD or PET-OMat) where that lies near the starting structure, and from the starting structure too where the guess goes far. A few collinear magnetic orders are tried wherever a moment survives, and the relaxation keeps the starting symmetry unless such an order lowers it. All this is at 0 K, for perfectly ordered crystals, without zero-point energy, spin–orbit coupling, a Hubbard U or long-range dispersion forces."}, "values": {"volume_Å3_per_atom": 12.34, "density_g_per_cm3": 4.96, "formation_energy_eV_per_atom": -2.32, "band_gap_eV": 0.67, "least_direct_gap_eV": 0.67, "magnetic_order": "ferrimagnetic", "net_spin_moment_μB_per_formula_unit": 5.0, "largest_atomic_spin_moment_μB": 3.55}, "structure": {"cell": {"a": 12.546}, "sites": [["Y", "24c", 0.125, 0, 0.25], ["Fe", "16a", 0, 0, 0], ["Fe", "24d", 0.375, 0, 0.25], ["O", "96h", 0.027, 0.0557, 0.651]], "relaxed_in": "BLYP", "starting_structure": "a measured one from the Crystallography Open Database", "before_relaxation": {"space_group": "Ia-3d", "cell": {"a": 12.375}, "sites": [["Y", "24c", 0.125, 0, 0.25], ["Fe", "16a", 0, 0, 0], ["Fe", "24d", 0.375, 0, 0.25], ["O", "96h", 0.0269, 0.057, 0.6501]]}}, "measured": ["Measured at an unlisted temperature: a = 12.375 Å (Nakatsuka et al., Acta Crystallographica B, 1995; COD 2101364). The relaxed volume is 4.2% larger. In the measured cell, the relaxed fractional coordinates put every atom within 0.02 Å of its measured place."], "notes_on_the_results": {"notes": ["Relaxed Y₃Fe₅O₁₂: space group Ia-3d, 80 atoms in the primitive cell, 12.34 Å³ per atom, 4.96 g/cm³", "Neighbours: Y has 8 O (4 at 2.38 and 4 at 2.48 Å). Fe1 has 6 O at 2.05 Å [FeO₆ octahedron, angles 84 to 96°]. Fe2 has 4 O at 1.88 Å [FeO₄ tetrahedron, angles 98 to 115°]. O has 2 Fe at 1.88 and 2.05 Å (126° apart) and 2 Y at 2.38 and 2.48 Å. The shortest Y–Fe distance is 3.14 Å, Fe–Fe 3.51 Å and Y–Y 3.84 Å.", "Formation energy: −2.320 eV per atom, from hcp Y (space group P6_3/mmc), ferromagnetic bcc Fe (space group Im-3m) and O₂ molecules.", "Magnetism: ferrimagnetic, with a net moment of 5.00 μB per formula unit (μ₀M = 0.236 T). Spins are opposed in all of the Fe1–Fe2 pairs at 3.51 Å and in none of the Fe2–Fe2 pairs at 3.84 Å. The moments within atomic spheres, whose radii are about 0.4 of each atom's shortest bond and so grow with it, are Fe1 −3.55, Fe2 3.33, O 0.09 μB.", "This is the lowest state found from 82 collinear starts. On one structure close to the final one, rougher runs with fewer k-points give the states these energies in meV per Fe, by the share of pairs that are opposed: this order (all of Fe1–Fe2 at 3.51 Å and none of Fe2–Fe2 at 3.84 Å), −340; 5/6 of Fe1–Fe2 at 3.51 Å and 1/4 of Fe2–Fe2 at 3.84 Å, −289; half of Fe1–Fe2 at 3.51 Å and all of Fe2–Fe2 at 3.84 Å, −162; parallel (1.4 to 3.3 μB on Fe), 0. With each relaxed and with the full k-points, this state lies 252 meV per Fe below parallel spins. The list leaves out further states, from −136 up. In the list, the state at 0 is a metal.", "Parallel spins gain 8.7 meV per Fe on leaving the crystal's symmetry, under which the electrons share a degenerate level's orbitals equally. That comes from filling some of those orbitals rather than others, together with the distortion, and mostly from the filling if the atoms hardly move. The comparison of the orders allows for it.", "Band gap (BLYP): 0.67 eV, direct, at Γ. Both edges belong to the majority spin."]}, "run_times": {"this_calculation": ["The learned potential PET-OMat, first guess at the structure, which DFT may not use (80 atoms): 10 s on 4 vCPUs (Intel Xeon).", "BLYP single point, 87 runs (spin-polarised): from 18 s (80 atoms, 3×3×3 k-mesh, light settings) to 29 min (160 atoms, 16 k-points, light settings) on 16 vCPUs, summing to 5.6 h.", "BLYP single point (80 atoms, 3×3×3 k-mesh, light settings): 39 s on 4 vCPUs (Intel Xeon).", "BLYP single point, 5 runs (80 atoms, 3×3×3 k-mesh, spin-polarised, light settings): 7.1 to 32 min each on 32 vCPUs (Intel Xeon), summing to 78 min.", "BLYP relaxation, 13 runs (80 atoms, spin-polarised): from 3.4 min (3×3×3 k-mesh, 5 steps) to 40 min (45 k-points, 8 steps) on 16 vCPUs, summing to 3.3 h.", "BLYP relaxation, 2 runs (80 atoms, spin-polarised): 53 min (96 k-points, 5 steps) and 1.7 h (4×4×4 k-mesh, 6 steps) on 32 vCPUs (AMD EPYC).", "BLYP single point, with its SCF unconverged (80 atoms, 3×3×3 k-mesh, spin-polarised, light settings): 16 min on 16 vCPUs (AMD EPYC).", "BLYP relaxation, with its SCF unconverged (80 atoms, 4×4×4 k-mesh, spin-polarised): 31 min on 16 vCPUs (AMD EPYC).", "BLYP single point with band energies, 3 runs (80 atoms, 4×4×4 k-mesh, spin-polarised): from 2.1 min to 3.1 min (both of those: bands at 22 k-points) on 16 vCPUs, summing to 7.3 min.", "Together these used 281 vCPU-hours."]}}